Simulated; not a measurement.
{"formula": "GdBe13", "space_group": "Fm-3c", "property": "core-level shift in X-ray photoemission", "of": {"line": "Be 1s", "reference": "beryllium, in space group 194"}, "method": {"name": "r²SCAN without spin–orbit coupling, with a core electron lifted to the Fermi level on one atom in a supercell of 112 atoms, and the valence electrons relaxed (ΔSCF). Our own script subtracts the reference crystal's result", "program": "VASP 6.6.1", "known_error": "Our only tests on magnets were ten lines of Fe, Co, Ni, NiO, Co₃Sn₂S₂, CuBi₂O₄ and VN (to which r²SCAN gives moments), of which divalent Cu's lay 1.5 eV below the measured one, and the others from 0.7 below to 0.4 above, while in ionic oxides without moments most lines were about 1 eV too high."}, "notes": ["The f states of Gd are treated as ordinary bands, without spin–orbit coupling or a correction for their correlation. If they lie at the Fermi level, both the hole's screening and the energy, which is counted from there, are less sure than usual.", "The sites of Be are numbered as the structure lists them, and a value without a site is the mean over its atoms.", "A positive shift is a higher binding energy than the reference's. The initial-state part is from the level's depth in the ground state, and the screening part is positive where the hole is screened less well than in the reference. Satellites, vibrations and surfaces are left out.", "The level's depth is from the crystal's own cell, and the screening part from two runs of the supercell with the same settings, with the hole and without. There the hole's atom is a species of its own, and the others may have softer PAW files.", "The reference was calculated at its measured structure.", "The remaining notes are on the crystal's structure and ground state.", "r²SCAN can choose the wrong magnetic order in a metal."], "structure": {"cell": {"a": 10.217}, "sites": [["Gd", "8a", 0.25, 0.25, 0.25], ["Be", "8b", 0, 0, 0], ["Be", "96i", 0, 0.1136, 0.1763]], "relaxed_in": "r²SCAN", "starting_structure": "a calculated one from the Materials Project"}, "values": {"binding_energy_from_the_fermi_level_eV": 110.76, "binding_energy_shift_eV": -1.04, "initial_state_part_eV": -0.97, "screening_part_eV": -0.08, "binding_energy_from_the_fermi_level_by_site_eV": {"Be1": 110.25, "Be2": 110.8}, "binding_energy_shift_by_site_eV": {"Be1": -1.55, "Be2": -1.0}, "initial_state_part_by_site_eV": {"Be1": -1.41, "Be2": -0.93}, "screening_part_by_site_eV": {"Be1": -0.14, "Be2": -0.07}, "counted_from": "the Fermi level", "reference_counted_from": "the Fermi level"}, "ground_state": {"method": "r²SCAN", "program": "our DFT code", "energy_above_hull_meV_per_atom": 0, "magnetic_order": "antiferromagnetic"}, "notes_on_the_results": {"notes": ["The spins were started in the crystal's antiferromagnetic order. The reference, beryllium, is calculated with no moments allowed, so any shift includes what the moments themselves do."]}, "run_times": {"this_property": ["VASP, r²SCAN ground state with its core levels, 2 runs: 11 s (2 atoms, 15,979 k-points) and 55 min (56 atoms, 245 k-points, spin-polarised) on 16 vCPUs (AMD EPYC).", "VASP, r²SCAN ΔSCF core-level binding energy from a ground state and a core-hole run, 3 runs: from 2.5 min (72 atoms, 48 k-points) to 62 min (112 atoms, 3×3×3 k-mesh, spin-polarised) on 16 vCPUs (AMD EPYC), summing to 92 min.", "Together these used 39 vCPU-hours.", "Its runs, timed or not, include those on its reference."]}}